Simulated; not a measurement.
{"formula": "CdGaIBr4", "space_group": "C2/m", "property": "relaxed structure and formation energy", "method": {"name": "r²SCAN+rVV10", "program": "dft", "known_error": "On crystals of molecules or chains in our tests, it missed measured formation enthalpies by 0.07 eV per atom and volumes by 3% on average. Its competing phases and elements may have used any of our builds. Put on one zero, their energies agreed within 0.13 meV per atom in nine of ten, but about one magnetic run in fifty ended in another state."}, "notes": ["The values with spin–orbit coupling rest on a further run, with no atom moved. All the others leave it out.", "The hull is built from a list of measured and predicted phases of these elements, in the same method. Most of those were relaxed by a learned potential and then loosely by DFT, which in a few left the potential's cell as it was.", "A label such as Br1 counts that element's sites, in the structure's order.", "Our list of phases has no other structure of this formula, so none was compared.", "The gap of a halide in r²SCAN+rVV10 is typically 25 to 35% too narrow, by our tests."], "values": {"formation_energy_eV_per_atom": -0.824, "energy_above_hull_meV_per_atom": 84, "cohesive_energy_eV_per_atom": 2.5, "band_gap_eV": 2.59, "gap_is_direct": false, "least_direct_gap_eV": 2.66, "density_g_per_cm3": 3.73, "volume_Å3_per_atom": 40.0, "magnetic_order": "none", "formation_energy_with_spin_orbit_eV_per_atom": -0.819, "band_gap_with_spin_orbit_eV": 2.57, "least_direct_gap_with_spin_orbit_eV": 2.62, "dimensions_of_bonding": 1, "is_polar": false, "nearest_neighbours_Å": {"Ga–Br": 2.27, "Cd–Br": 2.65, "Cd–I": 2.77}, "neighbours": {"Cd": "2 Br at 2.65 Å and 2 I at 2.77 and 2.82 Å [CdBr₂I₂ tetrahedron, angles 102 to 116°]", "Ga": "4 Br (2 at 2.27 and 2 at 2.44 Å) [GaBr₄ tetrahedron, angles 96 to 119°]", "I": "2 Cd at 2.77 and 2.82 Å (75° apart)", "Br1": "1 Ga at 2.27 Å", "Br2": "1 Ga at 2.27 Å", "Br3": "1 Ga at 2.44 Å and 1 Cd at 2.65 Å (Ga–Br–Cd 112°)"}, "shortest_distances_of_other_pairs_Å": {"Cd–Cd": 3.39}, "lowest_mixture_of_other_formulas": [{"formula": "CdGa2Br8", "space_group": "Pc", "share_of_atoms": 0.589, "formation_energy_eV_per_atom": -0.962, "structure_is_by_analogy": true}, {"formula": "CdBr2", "space_group": "P6_3mc", "share_of_atoms": 0.214, "formation_energy_eV_per_atom": -1.048, "structure_is_from": "the Materials Project"}, {"formula": "CdGa2I8", "space_group": "Pc", "share_of_atoms": 0.196, "formation_energy_eV_per_atom": -0.594, "structure_is_by_analogy": true}], "energy_above_that_mixture_meV_per_atom": 84}, "structure": {"cell": {"a": 15.269, "b": 7.74, "c": 9.584, "beta": 98.58}, "sites": [["Cd", "4i", 0.1024, 0, 0.0974], ["Ga", "4i", 0.3689, 0, 0.7254], ["I", "4i", 0.0579, 0, 0.801], ["Br", "4i", 0.3251, 0, 0.4883], ["Br", "4i", 0.4836, 0, 0.1915], ["Br", "8j", 0.2083, 0.2662, 0.1737]], "relaxed_in": "r²SCAN+rVV10", "before_relaxation": {"source": "a calculated one from the Alexandria database", "space_group": "C2/m", "cell": {"a": 17.029, "b": 7.738, "c": 10.155, "beta": 95.61}, "sites": [["Cd", "4i", 0.0921, 0, 0.104], ["Ga", "4i", 0.369, 0, 0.7186], ["I", "4i", 0.0622, 0, 0.8229], ["Br", "4i", 0.3262, 0, 0.4972], ["Br", "4i", 0.4982, 0, 0.2141], ["Br", "8j", 0.1955, 0.257, 0.1766]]}}, "notes_on_the_results": {"notes": ["DFT reaches this structure both by itself and after a learned potential has taken the relaxation's first steps. No distortion of lower symmetry was looked for, except any that an order of spins or orbitals brings, so the crystal may be unstable against one.", "Through its 2 I and 2 Br, Cd shares an edge with 1 Cd, and corners with 2 Ga. Through its 4 Br, Ga shares corners with 2 Cd.", "The strongest bonds, judged by their lengths, form chains, and the shortest contact between those is Br–Br at 3.75 Å.", "The formation energy is relative to hcp Cd, α-Ga, solid I₂ and solid Br₂.", "No moments survive from a start with parallel spins.", "The band gap is indirect, from the zone-boundary point k = (1, 0, 0) to Γ. The least direct gap lies at Γ. Here k is in the reciprocal axes of the conventional cell."]}, "run_times": {"relaxation_and_ground_state": ["The learned potential PET-MAD, first guess at the structure, which DFT may not use (14 atoms): 13 s on 4 vCPUs (AMD EPYC).", "r²SCAN+rVV10 single point, 2 runs (14 atoms): 18 s (15 k-points) and 35 s (18 k-points, spin-polarised) on 4 vCPUs (Intel Xeon).", "r²SCAN+rVV10 single point (14 atoms, 18 k-points, spin-polarised): 12 s on 16 vCPUs (Intel Xeon).", "r²SCAN+rVV10 relaxation, 4 runs (14 atoms): from 6 s (15 k-points, 2 steps) to 28 s (18 k-points, 10 steps) on 16 vCPUs (Intel Xeon), summing to 78 s.", "r²SCAN+rVV10 single point with band energies, 2 runs (14 atoms, 18 k-points): 7 s (bands at 27 k-points) and 12 s (bands at 64 k-points) on 16 vCPUs (Intel Xeon).", "r²SCAN+rVV10+SOC single point with band energies (14 atoms, 15 k-points, bands at 11 k-points): 23 s on 16 vCPUs (Intel Xeon).", "Together these used 40 vCPU-minutes."]}}